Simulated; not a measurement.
{"formula": "MgIr3B", "space_group": "P-62m", "property": "Bader charges", "method": {"name": "r²SCAN, with Bader's analysis of the density", "program": "our DFT code", "known_error": "In our tests on over 100 crystals, our DFT code's and VASP's mean charges of an element differed by 0.01 e in the median, and by about 0.3 e at most, in perchlorates, where our DFT code's match a calculation with all the electrons."}, "notes": ["Sites are numbered by element in the order of the structure's list, and are given only where an element's atoms differ by 0.05 e or more.", "A Bader charge is not an oxidation state: in a salt it's usually smaller, and in an alloy it also counts how the atoms share the space.", "Our own script averages the atoms' charges, and gives any maximum of the density on a bond between two like atoms of a non-metal or metalloid to those atoms.", "Electrons between the atoms, as in an electride, count as an atom's unless the density has a maximum there.", "The values leave out spin–orbit coupling."], "values": {"mean_charges_e": {"Mg": 1.65, "Ir": -0.61, "B": 0.18}, "charges_of_unlike_sites_e": {"Ir1": -0.41, "Ir2": -0.71, "B1": 0.22, "B2": 0.15}, "mean_basin_volumes_Å3": {"Mg": 5.4, "Ir": 18.5, "B": 6.1}}, "structure": {"cell": {"a": 9.055, "c": 2.826}, "sites": [["Mg", "3f", 0.3706, 0, 0], ["Ir", "3f", 0.821, 0, 0], ["Ir", "6k", 0.1661, 0.6894, 0.5], ["B", "1b", 0, 0, 0.5], ["B", "2c", "1/3", "2/3", 0]], "relaxed_in": "r²SCAN", "starting_structure": "a calculated one, made by putting other elements into a structure from the Materials Project or the Crystallography Open Database and relaxing it with the learned potential PET-OMat"}, "ground_state": {"method": "r²SCAN", "program": "our DFT code", "energy_above_hull_meV_per_atom": 10, "magnetic_order": "none"}, "run_times": {"this_property": ["Our DFT code, r²SCAN single point with Bader charges (15 atoms, 612 k-points): 70 s on 4 vCPUs (AMD EPYC)."]}}